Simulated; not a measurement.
{"material": "VAu₂ on GaP(001)", "family": "metallic compounds on III–V and II–VI semiconductors", "design": {"semiconductor": "GaP", "face": "(001)", "contact": "VAu2"}, "name": "VAu₂ on GaP(001)", "semiconductor": "GaP", "semiconductor_face": "(001)", "contact": "VAu2", "contact_structure": "relaxed from COD 1510476", "contact_space_group": "Cmcm", "spin": "none, so any magnetic order is left out", "terminating_element": null, "segregated_element": null, "method": "Periodic cells of alternating semiconductor and contact, each with two interfaces and its own orientation of the contact, which takes the strain. The learned potential PET-MAD chose each cell's endings and arrangement. Our DFT code then relaxed all but the semiconductor's middle in r²SCAN (PAW, 480 eV). A barrier joins r²SCAN's Fermi level to the bulk's HSE06 band edges through the electrostatic potential in that middle, with spin–orbit coupling in the valence edge. It and the interface energy are means of the cell's two interfaces. The interface energy is against the bulk semiconductor and the strained contact, whose strain energy is the learned potential's, at the chemical potentials given, which are in the middle of any range that is left free, and against the pure element for any added atoms. That with no reservoir has each cell at the potentials that favour it least, of those that the two crystals allow. A relaxation has settled once its forces are under 0.12 eV/Å and the next step promises under 0.03 eV, or once they are under 0.35 eV/Å and two steps have gained under 0.03 eV.", "check_against_measurements": {"summary": "This method failed its comparison with measurements on such contacts. Against 47 published barriers of cleanly laid contacts on III–V crystals, nearly all pure metals and two on an antimony-covered face, it was 0.30 eV off (root mean square), and 0.19 eV too low on average. The difference between two contacts on one crystal was 0.22 eV off, which is worse than the 0.17 eV of predicting none, though the difference between two semiconductors under one metal did beat that. These compounds, the ordered alloys and interface energies are unchecked. So these values are this method's, and aren't known to be a real contact's.", "properties": {}}, "notes": ["every interface is clean and at 0 K; the search lets the outer 3 to 4 Å of each crystal mix, which for a reactive metal can take up most or all of the contact, as that may be only 11 Å thick", "the search is short and can miss the lowest arrangement, and the barriers have no image lowering or band bending", "the k-mesh is shifted to leave out the zone's centre, so states at a band's very edge aren't sampled; a negative barrier means that the Fermi level lies in the band, and its size is rough", "VASP supplied the band edges' small steps from the k-mesh to the true extrema, and the spin–orbit shift"], "caution": "Some of these results are doubtful; see the notes after them.", "electron_barrier_eV": 1.16, "hole_barrier_eV": 1.07, "hse06_band_gap_eV": 2.23, "interface_energy_J_per_m2": 0.8, "interface_energy_with_no_reservoir_J_per_m2": 0.89, "values_are": "means over the cells", "cells_without_a_result": 0, "barrier_standard_error_eV": 0.14, "barrier_standard_error_is": "from the difference between a cell's two interfaces", "chemical_potentials_against_the_elements_eV": {"Ga": -0.53, "P": -0.53, "V": 0.02, "Au": 0.02}, "cells": [{"contact_face": "(110)", "contact_strains_percent": [5.0, 0.3], "area_angstrom2": 118.8, "formula": "Au70Ga64P69V41", "electron_barrier_eV": 1.04, "hole_barrier_eV": 1.19, "interface_energy_J_per_m2": 0.8, "rough_electron_barriers_at_the_semiconductors_upper_and_lower_faces_from_the_field_in_its_middle_eV": [0.91, 1.17], "depth_of_the_deepest_atom_whose_bonding_differs_from_the_bulks_angstrom": 4.1, "k_mesh": [4, 4, 1], "largest_force_eV_per_angstrom": 0.158, "relaxation_settled": true, "thickest_mixed_layer_angstrom": 1.4, "contact_atoms": 111, "contact_atoms_over_3.6_angstrom_from_the_semiconductors": 70, "structure_from_the_learned_potential": {"lattice_angstrom": [[7.707, 7.707, 0.0], [-7.707, 7.707, 0.0], [-3.559, -1.185, 37.982]], "species": ["Au", "Au", "Au", "Au", "Au", "Au", "Au", "Au", "Au", "Au", "V", "Au", "V", "Au", "Au", "Au", "V", "V", "V", "Au", "P", "V", "V", "Au", "V", "V", "Au", "Au", "P", "P", "Au", "V", "P", "Au", "P", "P", "V", "Ga", "Ga", "Ga", "Ga", "Ga", "Ga", "Ga", "Ga", "P", "P", "P", "P", "P", "P", "P", "P", "Ga", "Ga", "Ga", "Ga", "Ga", "Ga", "Ga", "Ga", "P", "P", "P", "P", "P", "P", "P", "P", "Ga", "Ga", "Ga", "Ga", "Ga", "Ga", "Ga", "Ga", "P", "P", "P", "P", "P", "P", "P", "P", "Ga", "Ga", "Ga", "Ga", "Ga", "Ga", "Ga", "Ga", "P", "P", "P", "P", "P", "P", "P", "P", "Ga", "Ga", "Ga", "Ga", "Ga", "Ga", "Ga", "Ga", "P", "P", "P", "P", "P", "P", "P", "P", "Ga", "Ga", "Ga", "Ga", "Ga", "Ga", "Ga", "Ga", "P", "P", "P", "P", "P", "P", "P", "P", "Ga", "Ga", "Ga", "Ga", "Ga", "Ga", "Ga", "Ga", "P", "P", "P", "P", "P", "P", "P", "P", "Ga", "Ga", "Ga", "Ga", "Ga", "Ga", "Ga", "Ga", "P", "Au", "V", "P", "P", "P", "P", "Au", "P", "P", "V", "V", "Au", "Au", "Au", "V", "V", "V", "Au", "V", "Au", "V", "Au", "Au", "V", "Au", "V", "Au", "Au", "Au", "Au", "Au", "Au", "Au", "Au", "Au", "Au", "V", "V", "V", "V", "V", "Au", "Au", "Au", "Au", "Au", "Au", "Au", "Au", "Au", "Au", "V", "V", "V", "V", "V", "Au", "Au", "Au", "Au", "Au", "Au", "Au", "Au", "Au", "Au", "V", "V", "V", "V", "V", "Au", "Au", "Au", "Au", "Au", "Au", "Au", "Au", "Au", "Au", "V", "V", "V", "V", "V"], "cartesian_positions_angstrom": [[-1.353, 9.509, -14.294], [1.833, 3.231, -14.21], [0.349, 14.017, -14.078], [-2.738, 4.798, -14.065], [1.106, 11.18, -14.036], [5.711, 9.549, -14.025], [3.286, 7.844, -13.958], [3.911, 5.112, -13.893], [-4.951, 8.035, -13.911], [-0.106, 6.27, -13.778], [5.737, 7.091, -12.876], [0.414, 1.071, -12.699], [-3.545, 10.202, -12.879], [-1.479, 12.07, -12.711], [-2.513, 7.34, -12.752], [3.378, 10.359, -12.68], [0.585, 8.752, -12.66], [-4.913, 5.583, -12.588], [-0.604, 3.792, -12.583], [2.023, 4.296, -11.649], [0.414, 10.937, -11.594], [-1.42, 9.574, -11.551], [4.354, 5.886, -11.285], [2.197, 7.174, -11.298], [-1.781, 1.916, -11.288], [-2.805, 4.636, -11.315], [0.369, 13.873, -11.119], [-0.468, 6.068, -10.919], [0.518, 2.554, -10.729], [6.028, 7.328, -10.643], [-3.964, 8.572, -10.692], [2.293, 12.042, -10.776], [-4.167, 6.259, -10.26], [-3.314, 11.19, -10.384], [0.26, 8.438, -10.302], [3.982, 10.388, -10.213], [-1.272, 3.672, -9.801], [2.599, 5.832, -9.069], [-5.572, 9.665, -9.02], [-2.066, 5.954, -8.939], [-1.801, 9.536, -8.969], [1.927, 9.577, -8.895], [1.578, 13.63, -8.834], [5.303, 5.718, -8.827], [5.854, 9.25, -8.729], [2.012, 3.92, -7.654], [1.862, 11.588, -7.561], [-1.882, 11.492, -7.544], [-1.896, 3.832, -7.494], [2.01, 7.646, -7.526], [-1.957, 7.728, -7.469], [-5.886, 7.809, -7.504], [5.715, 7.514, -7.311], [7.698, 7.71, -6.062], [0.082, 3.874, -6.167], [-3.886, 3.856, -6.161], [-3.912, 7.714, -6.132], [-3.834, 11.55, -6.165], [3.778, 7.708, -6.039], [0.045, 7.695, -6.156], [-0.011, 11.563, -6.118], [0.0, 1.927, -4.769], [0.0, 5.781, -4.769], [-3.854, 5.781, -4.769], [-3.854, 9.634, -4.769], [3.854, 5.781, -4.769], [3.854, 9.634, -4.769], [0.0, 9.634, -4.769], [0.0, 13.488, -4.769], [1.927, 13.488, -3.406], [1.927, 1.927, -3.406], [-1.927, 1.927, -3.406], [-1.927, 5.781, -3.406], [-1.927, 9.634, -3.406], [5.781, 5.781, -3.406], [1.927, 5.781, -3.406], [1.927, 9.634, -3.406], [-5.781, 7.708, -2.044], [1.927, 3.854, -2.044], [-1.927, 3.854, -2.044], [-1.927, 7.708, -2.044], [-1.927, 11.561, -2.044], [5.781, 7.708, -2.044], [1.927, 7.708, -2.044], [1.927, 11.561, -2.044], [-3.854, 3.854, -0.681], [-3.854, 7.708, -0.681], [7.708, 7.708, -0.681], [0.0, 3.854, -0.681], [0.0, 7.708, -0.681], [0.0, 11.561, -0.681], [-3.854, 11.561, -0.681], [3.854, 7.708, -0.681], [-3.854, 5.781, 0.681], [-3.854, 9.634, 0.681], [0.0, 1.927, 0.681], [0.0, 5.781, 0.681], [0.0, 9.634, 0.681], [0.0, 13.488, 0.681], [3.854, 5.781, 0.681], [3.854, 9.634, 0.681], [-1.927, 1.927, 2.044], [-1.927, 5.781, 2.044], [-5.781, 5.781, 2.044], [-5.781, 9.634, 2.044], [1.927, 5.781, 2.044], [1.927, 9.634, 2.044], [-1.927, 9.634, 2.044], [-1.927, 13.488, 2.044], [-1.927, 3.854, 3.406], [-1.927, 7.708, 3.406], [-5.781, 7.708, 3.406], [1.927, 3.854, 3.406], [1.927, 7.708, 3.406], [1.927, 11.561, 3.406], [-1.927, 11.561, 3.406], [5.781, 7.708, 3.406], [7.708, 7.708, 4.769], [0.0, 3.854, 4.769], [3.854, 11.561, 4.769], [-3.854, 7.708, 4.769], [-3.854, 11.561, 4.769], [3.854, 7.708, 4.769], [0.0, 7.708, 4.769], [0.0, 11.561, 4.769], [0.023, 1.925, 6.153], [-0.014, 5.784, 6.124], [-3.886, 5.781, 6.126], [-3.846, 9.637, 6.161], [3.885, 5.774, 6.124], [3.861, 9.632, 6.124], [-0.012, 9.639, 6.142], [-0.011, 13.483, 6.153], [1.944, 5.793, 7.423], [-1.964, 5.772, 7.453], [5.787, 9.632, 7.472], [1.931, 9.64, 7.464], [1.913, 13.459, 7.511], [1.945, 1.959, 7.537], [-1.923, 9.667, 7.531], [-1.922, 13.436, 7.53], [-1.971, 3.859, 8.815], [1.952, 7.696, 8.787], [-5.757, 7.696, 8.873], [5.742, 7.692, 8.866], [-1.858, 7.689, 8.872], [1.953, 3.94, 8.861], [1.894, 11.522, 8.868], [-1.956, 11.55, 8.985], [-0.03, 4.04, 10.114], [-3.733, 7.791, 10.204], [7.621, 7.756, 10.198], [3.813, 11.514, 10.202], [0.1, 7.543, 10.211], [3.816, 7.677, 10.231], [0.025, 11.511, 10.325], [3.785, 3.998, 10.354], [0.25, 13.478, 11.657], [0.259, 2.037, 11.707], [-5.765, 7.614, 11.743], [-0.2, 9.374, 11.725], [3.564, 9.464, 11.786], [-4.043, 5.986, 11.803], [-4.675, 9.781, 11.794], [0.04, 5.814, 12.002], [3.365, 6.149, 12.058], [-1.346, 3.851, 12.381], [-3.646, 3.919, 12.734], [1.532, 7.93, 12.703], [-2.456, 9.119, 12.761], [5.945, 6.327, 12.814], [1.343, 11.025, 12.894], [3.926, 3.935, 12.909], [5.669, 9.35, 12.992], [-5.763, 5.839, 13.35], [0.372, 0.455, 13.999], [-0.21, 8.328, 14.01], [-2.786, 6.46, 13.961], [-5.026, 9.875, 14.088], [1.672, 4.742, 14.144], [-1.31, 11.293, 14.142], [3.869, 6.534, 14.28], [3.317, 9.368, 14.372], [-2.058, 3.48, 14.5], [-0.589, 5.808, 15.437], [-5.15, 7.338, 15.447], [-4.333, 4.441, 15.496], [5.702, 8.632, 15.527], [0.927, 10.402, 15.573], [4.044, 4.162, 15.589], [1.736, 7.407, 15.59], [-2.839, 8.989, 15.594], [0.234, 2.778, 15.68], [-1.327, 13.612, 15.656], [1.646, 4.784, 16.992], [3.239, 9.416, 17.049], [-1.36, 11.007, 16.997], [-2.923, 6.392, 16.937], [-7.507, 7.862, 16.951], [4.032, 6.821, 17.04], [-2.03, 3.844, 17.138], [1.092, 13.048, 16.908], [-0.509, 8.418, 16.975], [-5.133, 9.927, 17.021], [4.264, 4.443, 18.38], [5.762, 9.057, 18.301], [1.2, 10.673, 18.348], [-0.393, 6.028, 18.34], [-4.986, 7.529, 18.304], [-1.035, 14.205, 18.262], [0.5, 3.459, 18.334], [-4.151, 4.982, 18.27], [1.988, 8.059, 18.306], [-2.596, 9.586, 18.273], [-1.096, 11.58, 19.666], [0.429, 0.828, 19.563], [3.531, 10.087, 19.665], [1.973, 5.468, 19.622], [-2.664, 6.97, 19.663], [4.25, 7.113, 19.842], [-1.916, 4.051, 19.924], [1.163, 13.283, 19.792], [-0.386, 8.683, 19.833], [-5.013, 10.212, 19.846], [-3.469, 12.231, 21.214], [5.7, 9.127, 21.146], [1.143, 10.708, 21.196], [-0.443, 6.117, 21.244], [-5.084, 7.593, 21.097], [-1.094, 14.275, 21.152], [0.474, 3.562, 21.214], [-4.213, 5.038, 21.22], [1.972, 8.145, 21.142], [-2.664, 9.616, 21.156], [-0.917, 11.906, 22.514], [0.474, 1.077, 22.348], [3.622, 10.334, 22.512], [2.105, 5.751, 22.443], [-2.606, 7.215, 22.556], [1.429, 13.934, 22.425], [-4.71, 10.939, 22.436], [-1.648, 4.717, 22.495], [4.543, 7.747, 22.481], [-0.095, 9.318, 22.488]]}, "structure_relaxed_in_r2scan": {"lattice_angstrom": [[7.707, 7.707, 0.0], [-7.707, 7.707, 0.0], [-3.659, -1.31, 37.838]], "species": ["Au", "Au", "Au", "Au", "Au", "Au", "Au", "Au", "Au", "Au", "V", "Au", "V", "Au", "Au", "Au", "V", "V", "V", "Au", "P", "V", "V", "Au", "V", "V", "Au", "Au", "P", "P", "Au", "V", "P", "Au", "P", "P", "V", "Ga", "Ga", "Ga", "Ga", "Ga", "Ga", "Ga", "Ga", "P", "P", "P", "P", "P", "P", "P", "P", "Ga", "Ga", "Ga", "Ga", "Ga", "Ga", "Ga", "Ga", "P", "P", "P", "P", "P", "P", "P", "P", "Ga", "Ga", "Ga", "Ga", "Ga", "Ga", "Ga", "Ga", "P", "P", "P", "P", "P", "P", "P", "P", "Ga", "Ga", "Ga", "Ga", "Ga", "Ga", "Ga", "Ga", "P", "P", "P", "P", "P", "P", "P", "P", "Ga", "Ga", "Ga", "Ga", "Ga", "Ga", "Ga", "Ga", "P", "P", "P", "P", "P", "P", "P", "P", "Ga", "Ga", "Ga", "Ga", "Ga", "Ga", "Ga", "Ga", "P", "P", "P", "P", "P", "P", "P", "P", "Ga", "Ga", "Ga", "Ga", "Ga", "Ga", "Ga", "Ga", "P", "P", "P", "P", "P", "P", "P", "P", "Ga", "Ga", "Ga", "Ga", "Ga", "Ga", "Ga", "Ga", "P", "Au", "V", "P", "P", "P", "P", "Au", "P", "P", "V", "V", "Au", "Au", "Au", "V", "V", "V", "Au", "V", "Au", "V", "Au", "Au", "V", "Au", "V", "Au", "Au", "Au", "Au", "Au", "Au", "Au", "Au", "Au", "Au", "V", "V", "V", "V", "V", "Au", "Au", "Au", "Au", "Au", "Au", "Au", "Au", "Au", "Au", "V", "V", "V", "V", "V", "Au", "Au", "Au", "Au", "Au", "Au", "Au", "Au", "Au", "Au", "V", "V", "V", "V", "V", "Au", "Au", "Au", "Au", "Au", "Au", "Au", "Au", "Au", "Au", "V", "V", "V", "V", "V"], "cartesian_positions_angstrom": [[-1.183, 9.496, -14.25], [1.94, 3.239, -14.244], [0.491, 14.058, -14.125], [-2.629, 4.772, -14.094], [1.238, 11.329, -13.831], [5.75, 9.531, -14.015], [3.411, 7.802, -13.97], [4.071, 5.086, -13.901], [-4.884, 8.148, -13.869], [0.013, 6.304, -13.696], [5.848, 7.058, -12.851], [0.427, 1.086, -12.71], [-3.422, 10.274, -12.839], [-1.337, 12.038, -12.647], [-2.354, 7.259, -12.704], [3.496, 10.304, -12.658], [0.797, 8.931, -12.63], [-4.749, 5.732, -12.59], [-0.586, 3.769, -12.607], [2.02, 4.335, -11.688], [0.368, 10.841, -11.218], [-1.426, 9.533, -11.514], [4.406, 5.786, -11.294], [2.313, 7.168, -11.364], [-1.747, 1.85, -11.255], [-2.619, 4.66, -11.317], [0.456, 13.873, -11.207], [-0.298, 6.086, -10.82], [0.543, 2.541, -10.765], [6.107, 7.228, -10.598], [-4.194, 8.457, -11.014], [2.333, 12.03, -10.909], [-4.11, 6.207, -10.252], [-3.451, 11.054, -10.355], [0.387, 8.462, -10.333], [4.015, 10.437, -10.206], [-1.184, 3.67, -9.795], [2.562, 5.817, -9.099], [-5.528, 9.67, -9.082], [-2.032, 5.947, -8.954], [-1.796, 9.598, -8.962], [1.988, 9.617, -8.876], [1.619, 13.568, -8.889], [5.236, 5.703, -8.799], [5.836, 9.254, -8.728], [2.005, 3.905, -7.651], [1.85, 11.583, -7.523], [-1.865, 11.509, -7.502], [-1.913, 3.849, -7.479], [2.016, 7.652, -7.538], [-1.939, 7.739, -7.49], [-5.862, 7.781, -7.562], [5.7, 7.519, -7.302], [7.718, 7.71, -6.099], [0.083, 3.867, -6.181], [-3.898, 3.861, -6.165], [-3.904, 7.71, -6.16], [-3.844, 11.549, -6.167], [3.771, 7.709, -6.04], [0.052, 7.697, -6.172], [0.0, 11.563, -6.094], [0.0, 1.927, -4.769], [0.0, 5.781, -4.769], [-3.854, 5.781, -4.769], [-3.854, 9.634, -4.769], [3.854, 5.781, -4.769], [3.854, 9.634, -4.769], [0.0, 9.634, -4.769], [0.0, 13.488, -4.769], [1.927, 13.488, -3.406], [1.927, 1.927, -3.406], [-1.927, 1.927, -3.406], [-1.927, 5.781, -3.406], [-1.927, 9.634, -3.406], [5.781, 5.781, -3.406], [1.927, 5.781, -3.406], [1.927, 9.634, -3.406], [-5.781, 7.708, -2.044], [1.927, 3.854, -2.044], [-1.927, 3.854, -2.044], [-1.927, 7.708, -2.044], [-1.927, 11.561, -2.044], [5.781, 7.708, -2.044], [1.927, 7.708, -2.044], [1.927, 11.561, -2.044], [-3.854, 3.854, -0.681], [-3.854, 7.708, -0.681], [7.708, 7.708, -0.681], [0.0, 3.854, -0.681], [0.0, 7.708, -0.681], [0.0, 11.561, -0.681], [-3.854, 11.561, -0.681], [3.854, 7.708, -0.681], [-3.854, 5.781, 0.681], [-3.854, 9.634, 0.681], [0.0, 1.927, 0.681], [0.0, 5.781, 0.681], [0.0, 9.634, 0.681], [0.0, 13.488, 0.681], [3.854, 5.781, 0.681], [3.854, 9.634, 0.681], [-1.927, 1.927, 2.044], [-1.927, 5.781, 2.044], [-5.781, 5.781, 2.044], [-5.781, 9.634, 2.044], [1.927, 5.781, 2.044], [1.927, 9.634, 2.044], [-1.927, 9.634, 2.044], [-1.927, 13.488, 2.044], [-1.927, 3.854, 3.406], [-1.927, 7.708, 3.406], [-5.781, 7.708, 3.406], [1.927, 3.854, 3.406], [1.927, 7.708, 3.406], [1.927, 11.561, 3.406], [-1.927, 11.561, 3.406], [5.781, 7.708, 3.406], [7.708, 7.708, 4.769], [0.0, 3.854, 4.769], [3.854, 11.561, 4.769], [-3.854, 7.708, 4.769], [-3.854, 11.561, 4.769], [3.854, 7.708, 4.769], [0.0, 7.708, 4.769], [0.0, 11.561, 4.769], [0.029, 1.927, 6.15], [-0.015, 5.783, 6.114], [-3.887, 5.782, 6.122], [-3.841, 9.64, 6.158], [3.879, 5.768, 6.117], [3.85, 9.638, 6.115], [-0.02, 9.642, 6.142], [-0.003, 13.481, 6.147], [1.936, 5.784, 7.422], [-1.962, 5.792, 7.454], [5.78, 9.649, 7.461], [1.924, 9.642, 7.466], [1.916, 13.465, 7.528], [1.954, 1.946, 7.546], [-1.926, 9.67, 7.554], [-1.922, 13.418, 7.521], [-1.968, 3.88, 8.809], [1.945, 7.689, 8.775], [-5.721, 7.694, 8.884], [5.736, 7.692, 8.808], [-1.829, 7.69, 8.877], [1.939, 3.932, 8.867], [1.897, 11.522, 8.878], [-1.957, 11.553, 9.014], [-0.046, 4.027, 10.133], [-3.683, 7.757, 10.235], [7.61, 7.794, 10.119], [3.836, 11.545, 10.206], [0.121, 7.531, 10.233], [3.822, 7.677, 10.18], [0.047, 11.504, 10.371], [3.762, 3.998, 10.366], [0.202, 13.527, 11.607], [0.21, 2.026, 11.688], [-5.801, 7.646, 11.623], [-0.234, 9.346, 11.753], [3.642, 9.431, 11.719], [-4.088, 5.934, 11.715], [-4.699, 9.797, 11.842], [0.004, 5.802, 12.034], [3.639, 6.13, 11.986], [-1.414, 3.854, 12.372], [-3.72, 3.842, 12.726], [1.44, 7.914, 12.735], [-2.505, 9.084, 12.769], [5.977, 6.19, 12.921], [1.27, 11.048, 12.861], [3.851, 3.957, 12.974], [5.676, 9.375, 12.994], [-5.818, 5.914, 13.247], [0.338, 0.422, 13.964], [-0.298, 8.199, 14.019], [-2.883, 6.364, 13.92], [-5.126, 9.81, 14.13], [1.598, 4.656, 14.158], [-1.316, 11.191, 14.182], [3.735, 6.383, 14.26], [3.304, 9.264, 14.263], [-2.154, 3.512, 14.491], [-0.626, 5.743, 15.382], [-5.203, 7.236, 15.426], [-4.447, 4.351, 15.571], [5.677, 8.561, 15.47], [0.952, 10.283, 15.519], [4.026, 4.031, 15.594], [1.658, 7.397, 15.627], [-2.948, 8.918, 15.637], [0.13, 2.734, 15.723], [-1.452, 13.547, 15.724], [1.62, 4.714, 16.902], [3.263, 9.363, 16.918], [-1.351, 10.942, 16.928], [-2.952, 6.319, 16.853], [-7.526, 7.807, 16.846], [3.932, 6.764, 17.033], [-2.127, 3.794, 17.151], [0.947, 12.974, 16.96], [-0.632, 8.357, 16.993], [-5.241, 9.878, 17.046], [4.304, 4.382, 18.334], [5.802, 8.989, 18.216], [1.215, 10.565, 18.26], [-0.39, 5.924, 18.238], [-4.991, 7.433, 18.222], [-1.148, 14.128, 18.324], [0.38, 3.344, 18.366], [-4.248, 4.9, 18.311], [1.879, 7.965, 18.306], [-2.698, 9.518, 18.307], [-1.078, 11.462, 19.59], [0.444, 0.7, 19.47], [3.536, 9.953, 19.538], [1.968, 5.362, 19.502], [-2.662, 6.864, 19.551], [4.196, 7.061, 19.808], [-1.978, 3.981, 19.922], [1.114, 13.214, 19.812], [-0.479, 8.626, 19.808], [-5.048, 10.154, 19.83], [-3.428, 12.123, 21.084], [5.757, 9.056, 20.992], [1.18, 10.614, 21.046], [-0.412, 6.022, 21.082], [-5.022, 7.513, 20.981], [-1.163, 14.2, 21.139], [0.42, 3.466, 21.134], [-4.261, 4.942, 21.202], [1.862, 8.023, 21.064], [-2.739, 9.533, 21.201], [-0.864, 11.791, 22.379], [0.549, 0.976, 22.234], [3.62, 10.177, 22.348], [2.159, 5.608, 22.301], [-2.561, 7.069, 22.416], [1.44, 13.871, 22.42], [-4.794, 10.794, 22.432], [-1.668, 4.544, 22.5], [4.455, 7.643, 22.4], [-0.209, 9.163, 22.455]]}}, {"contact_face": "(100)", "contact_strains_percent": [5.0, -0.2], "area_angstrom2": 118.8, "formula": "Au60Ga64P64V31", "electron_barrier_eV": 1.29, "hole_barrier_eV": 0.95, "interface_energy_J_per_m2": 0.8, "rough_electron_barriers_at_the_semiconductors_upper_and_lower_faces_from_the_field_in_its_middle_eV": [1.54, 1.03], "depth_of_the_deepest_atom_whose_bonding_differs_from_the_bulks_angstrom": 4.0, "k_mesh": [4, 4, 1], "largest_force_eV_per_angstrom": 0.074, "relaxation_settled": true, "thickest_mixed_layer_angstrom": 0.6, "contact_atoms": 91, "contact_atoms_over_3.6_angstrom_from_the_semiconductors": 53, "structure_from_the_learned_potential": {"lattice_angstrom": [[7.707, 7.707, 0.0], [-7.707, 7.707, 0.0], [3.501, 2.255, 34.678]], "species": ["Au", "Au", "Au", "Au", "Au", "Au", "Au", "Au", "Au", "Au", "Au", "Au", "Au", "Au", "Au", "Au", "Au", "Au", "Au", "Au", "V", "V", "V", "V", "V", "V", "V", "V", "P", "P", "P", "P", "P", "P", "P", "P", "V", "V", "V", "Ga", "Ga", "Ga", "Ga", "Ga", "Ga", "Ga", "Ga", "P", "P", "P", "P", "P", "P", "P", "P", "Ga", "Ga", "Ga", "Ga", "Ga", "Ga", "Ga", "Ga", "P", "P", "P", "P", "P", "P", "P", "P", "Ga", "Ga", "Ga", "Ga", "Ga", "Ga", "Ga", "Ga", "P", "P", "P", "P", "P", "P", "P", "P", "Ga", "Ga", "Ga", "Ga", "Ga", "Ga", "Ga", "Ga", "P", "P", "P", "P", "P", "P", "P", "P", "Ga", "Ga", "Ga", "Ga", "Ga", "Ga", "Ga", "Ga", "P", "P", "P", "P", "P", "P", "P", "P", "Ga", "Ga", "Ga", "Ga", "Ga", "Ga", "Ga", "Ga", "P", "P", "P", "P", "P", "P", "P", "P", "Ga", "Ga", "Ga", "Ga", "Ga", "Ga", "Ga", "Ga", "P", "P", "P", "P", "P", "P", "P", "P", "Ga", "Ga", "Ga", "Ga", "Ga", "Ga", "Ga", "Ga", "Au", "Au", "Au", "Au", "Au", "Au", "Au", "Au", "Au", "Au", "Au", "Au", "Au", "Au", "Au", "Au", "Au", "Au", "Au", "Au", "V", "V", "V", "V", "V", "V", "V", "V", "V", "V", "Au", "Au", "Au", "Au", "Au", "Au", "Au", "Au", "Au", "Au", "Au", "Au", "Au", "Au", "Au", "Au", "Au", "Au", "Au", "Au", "V", "V", "V", "V", "V", "V", "V", "V", "V", "V"], "cartesian_positions_angstrom": [[4.084, 5.929, -14.412], [2.006, 9.478, -14.326], [-2.06, 2.984, -14.323], [-2.692, 10.919, -14.183], [6.865, 7.898, -14.23], [0.464, 4.943, -14.32], [-0.518, 7.591, -14.182], [-4.066, 6.415, -14.145], [0.994, 12.329, -14.106], [-5.132, 9.18, -14.15], [4.351, 8.426, -13.214], [3.43, 11.586, -13.013], [0.202, 2.49, -12.911], [-0.335, 10.2, -12.843], [-1.418, 13.046, -12.778], [1.933, 6.912, -12.821], [2.702, 4.14, -12.773], [-2.778, 8.351, -12.592], [-6.304, 7.051, -12.498], [-1.712, 5.427, -12.462], [6.536, 7.985, -11.549], [-0.2, 7.695, -11.536], [2.242, 9.556, -11.479], [-5.366, 9.535, -11.37], [-4.175, 5.876, -11.053], [1.208, 12.222, -11.271], [-2.398, 2.384, -11.322], [4.139, 5.838, -10.876], [-3.788, 11.164, -10.692], [4.12, 8.154, -10.73], [-0.693, 13.617, -10.496], [3.435, 11.341, -10.516], [-0.092, 2.134, -10.464], [-0.087, 5.724, -10.35], [0.045, 9.798, -10.386], [-3.843, 8.105, -10.379], [1.598, 3.892, -10.18], [1.745, 7.584, -10.174], [-1.575, 11.507, -10.022], [-2.187, 9.25, -9.072], [2.101, 13.492, -8.985], [-5.714, 9.389, -8.866], [5.688, 9.745, -8.831], [2.001, 9.818, -8.842], [2.757, 5.73, -8.711], [-2.243, 5.746, -9.056], [5.342, 5.892, -8.593], [1.921, 3.79, -7.598], [-1.876, 11.516, -7.566], [1.936, 7.689, -7.575], [-5.818, 7.598, -7.457], [1.939, 11.641, -7.446], [-1.949, 3.926, -7.483], [-1.907, 7.587, -7.492], [5.797, 7.825, -7.446], [7.698, 7.71, -6.084], [-0.02, 3.87, -6.152], [-3.829, 3.855, -6.096], [-3.823, 7.698, -6.127], [-3.823, 11.536, -6.177], [3.856, 7.737, -6.118], [0.002, 7.692, -6.146], [-0.003, 11.564, -6.123], [0.0, 1.927, -4.769], [0.0, 5.781, -4.769], [-3.854, 5.781, -4.769], [-3.854, 9.634, -4.769], [3.854, 5.781, -4.769], [3.854, 9.634, -4.769], [0.0, 9.634, -4.769], [0.0, 13.488, -4.769], [1.927, 13.488, -3.406], [1.927, 1.927, -3.406], [-1.927, 1.927, -3.406], [-1.927, 5.781, -3.406], [-1.927, 9.634, -3.406], [5.781, 5.781, -3.406], [1.927, 5.781, -3.406], [1.927, 9.634, -3.406], [-5.781, 7.708, -2.044], [1.927, 3.854, -2.044], [-1.927, 3.854, -2.044], [-1.927, 7.708, -2.044], [-1.927, 11.561, -2.044], [5.781, 7.708, -2.044], [1.927, 7.708, -2.044], [1.927, 11.561, -2.044], [-3.854, 3.854, -0.681], [-3.854, 7.708, -0.681], [7.708, 7.708, -0.681], [0.0, 3.854, -0.681], [0.0, 7.708, -0.681], [0.0, 11.561, -0.681], [-3.854, 11.561, -0.681], [3.854, 7.708, -0.681], [-3.854, 5.781, 0.681], [-3.854, 9.634, 0.681], [0.0, 1.927, 0.681], [0.0, 5.781, 0.681], [0.0, 9.634, 0.681], [0.0, 13.488, 0.681], [3.854, 5.781, 0.681], [3.854, 9.634, 0.681], [-1.927, 1.927, 2.044], [-1.927, 5.781, 2.044], [-5.781, 5.781, 2.044], [-5.781, 9.634, 2.044], [1.927, 5.781, 2.044], [1.927, 9.634, 2.044], [-1.927, 9.634, 2.044], [-1.927, 13.488, 2.044], [-1.927, 3.854, 3.406], [-1.927, 7.708, 3.406], [-5.781, 7.708, 3.406], [1.927, 3.854, 3.406], [1.927, 7.708, 3.406], [1.927, 11.561, 3.406], [-1.927, 11.561, 3.406], [5.781, 7.708, 3.406], [7.708, 7.708, 4.769], [0.0, 3.854, 4.769], [3.854, 11.561, 4.769], [-3.854, 7.708, 4.769], [-3.854, 11.561, 4.769], [3.854, 7.708, 4.769], [0.0, 7.708, 4.769], [0.0, 11.561, 4.769], [-0.013, 1.929, 6.136], [-0.014, 5.778, 6.12], [-3.872, 5.76, 6.136], [-3.848, 9.635, 6.118], [3.864, 5.776, 6.134], [3.886, 9.635, 6.136], [0.015, 9.653, 6.135], [-0.03, 13.486, 6.136], [1.921, 5.775, 7.458], [1.93, 1.93, 7.464], [1.961, 9.661, 7.48], [1.895, 13.463, 7.486], [-1.934, 5.751, 7.49], [-1.926, 9.663, 7.484], [5.792, 9.601, 7.554], [5.771, 5.812, 7.549], [1.984, 7.718, 8.782], [-5.843, 7.696, 8.791], [-1.937, 7.709, 8.807], [1.927, 3.854, 8.844], [-1.898, 3.834, 8.908], [-1.951, 11.576, 8.899], [1.924, 11.558, 8.919], [5.779, 7.703, 8.991], [0.047, 7.619, 10.07], [-3.916, 7.83, 10.096], [3.801, 4.143, 10.292], [-3.843, 4.047, 10.288], [0.062, 3.581, 10.308], [-0.016, 11.366, 10.293], [3.795, 7.855, 10.33], [0.054, 15.258, 10.336], [0.841, 5.726, 11.52], [-4.644, 9.73, 11.567], [-3.376, 6.144, 11.778], [-0.439, 9.255, 11.808], [0.569, 13.298, 11.867], [3.295, 9.81, 11.865], [3.62, 6.065, 12.086], [0.268, 1.629, 12.09], [-1.959, 11.552, 12.209], [-1.878, 3.807, 12.211], [1.648, 8.001, 13.302], [-5.464, 7.388, 13.282], [-2.89, 8.778, 13.463], [-0.95, 6.639, 13.396], [5.47, 9.035, 13.483], [6.114, 6.306, 13.504], [0.733, 10.982, 13.578], [3.168, 12.126, 13.559], [0.53, 3.928, 13.623], [3.412, 3.806, 13.7], [-1.673, 10.942, 14.858], [-2.125, 4.461, 14.822], [0.046, 0.451, 14.787], [3.843, 7.192, 14.82], [2.032, 1.877, 14.791], [1.915, 5.806, 14.823], [3.031, 9.694, 14.859], [-0.645, 8.984, 14.918], [0.859, 13.418, 14.865], [-3.152, 6.42, 14.916], [0.678, 10.866, 16.337], [-5.42, 7.473, 16.275], [5.291, 9.336, 16.201], [3.804, 4.605, 16.258], [-0.76, 6.317, 16.203], [1.633, 7.929, 16.301], [-4.5, 4.542, 16.313], [6.3, 6.055, 16.227], [-3.046, 9.115, 16.27], [0.13, 3.077, 16.156], [-1.758, 11.303, 17.752], [-0.165, 0.55, 17.543], [2.989, 9.873, 17.761], [1.444, 5.252, 17.607], [-3.183, 6.682, 17.799], [-0.608, 8.729, 17.769], [0.902, 13.253, 17.752], [4.075, 7.158, 17.609], [2.45, 2.44, 17.664], [-2.036, 4.107, 17.623], [0.841, 10.847, 19.167], [-5.302, 7.789, 19.1], [5.486, 9.36, 18.993], [3.927, 4.788, 19.042], [-0.654, 6.333, 19.006], [-3.08, 9.111, 19.076], [6.115, 6.053, 19.031], [1.52, 7.631, 19.112], [-0.026, 2.925, 18.882], [-4.69, 4.555, 19.118]]}, "structure_relaxed_in_r2scan": {"lattice_angstrom": [[7.707, 7.707, 0.0], [-7.707, 7.707, 0.0], [3.479, 2.304, 34.531]], "species": ["Au", "Au", "Au", "Au", "Au", "Au", "Au", "Au", "Au", "Au", "Au", "Au", "Au", "Au", "Au", "Au", "Au", "Au", "Au", "Au", "V", "V", "V", "V", "V", "V", "V", "V", "P", "P", "P", "P", "P", "P", "P", "P", "V", "V", "V", "Ga", "Ga", "Ga", "Ga", "Ga", "Ga", "Ga", "Ga", "P", "P", "P", "P", "P", "P", "P", "P", "Ga", "Ga", "Ga", "Ga", "Ga", "Ga", "Ga", "Ga", "P", "P", "P", "P", "P", "P", "P", "P", "Ga", "Ga", "Ga", "Ga", "Ga", "Ga", "Ga", "Ga", "P", "P", "P", "P", "P", "P", "P", "P", "Ga", "Ga", "Ga", "Ga", "Ga", "Ga", "Ga", "Ga", "P", "P", "P", "P", "P", "P", "P", "P", "Ga", "Ga", "Ga", "Ga", "Ga", "Ga", "Ga", "Ga", "P", "P", "P", "P", "P", "P", "P", "P", "Ga", "Ga", "Ga", "Ga", "Ga", "Ga", "Ga", "Ga", "P", "P", "P", "P", "P", "P", "P", "P", "Ga", "Ga", "Ga", "Ga", "Ga", "Ga", "Ga", "Ga", "P", "P", "P", "P", "P", "P", "P", "P", "Ga", "Ga", "Ga", "Ga", "Ga", "Ga", "Ga", "Ga", "Au", "Au", "Au", "Au", "Au", "Au", "Au", "Au", "Au", "Au", "Au", "Au", "Au", "Au", "Au", "Au", "Au", "Au", "Au", "Au", "V", "V", "V", "V", "V", "V", "V", "V", "V", "V", "Au", "Au", "Au", "Au", "Au", "Au", "Au", "Au", "Au", "Au", "Au", "Au", "Au", "Au", "Au", "Au", "Au", "Au", "Au", "Au", "V", "V", "V", "V", "V", "V", "V", "V", "V", "V"], "cartesian_positions_angstrom": [[4.059, 5.866, -14.318], [2.11, 9.473, -14.271], [-2.084, 2.829, -14.322], [-2.586, 10.939, -14.16], [6.916, 7.903, -14.21], [0.558, 4.922, -14.306], [-0.579, 7.5, -14.139], [-3.975, 6.406, -14.128], [0.983, 12.228, -14.083], [-5.176, 9.116, -14.135], [4.404, 8.308, -13.113], [3.487, 11.608, -12.982], [0.198, 2.535, -12.834], [-0.275, 10.081, -12.805], [-1.435, 13.0, -12.646], [1.883, 6.892, -12.748], [2.712, 4.009, -12.761], [-2.799, 8.443, -12.645], [-6.262, 6.988, -12.566], [-1.662, 5.271, -12.458], [6.668, 7.885, -11.564], [-0.287, 7.644, -11.499], [2.333, 9.522, -11.445], [-5.313, 9.443, -11.351], [-4.132, 5.893, -11.041], [1.24, 12.199, -11.286], [-2.371, 2.368, -11.319], [3.935, 5.852, -11.016], [-3.775, 11.156, -10.654], [4.179, 8.137, -10.676], [-0.457, 13.577, -10.44], [3.518, 11.348, -10.52], [-0.115, 2.017, -10.412], [-0.162, 5.671, -10.35], [0.099, 9.777, -10.367], [-3.703, 8.092, -10.375], [1.567, 3.759, -10.196], [1.672, 7.701, -10.153], [-1.541, 11.498, -10.037], [-2.115, 9.28, -9.031], [2.146, 13.494, -8.988], [-5.717, 9.416, -8.8], [5.674, 9.749, -8.812], [2.058, 9.827, -8.805], [2.661, 5.729, -8.774], [-2.267, 5.779, -9.04], [5.301, 5.903, -8.773], [1.923, 3.805, -7.57], [-1.896, 11.55, -7.606], [1.937, 7.693, -7.544], [-5.811, 7.593, -7.447], [1.934, 11.661, -7.444], [-1.951, 3.945, -7.487], [-1.906, 7.602, -7.463], [5.782, 7.785, -7.49], [7.678, 7.702, -6.101], [-0.026, 3.873, -6.149], [-3.834, 3.857, -6.098], [-3.827, 7.704, -6.117], [-3.814, 11.542, -6.186], [3.862, 7.727, -6.127], [0.011, 7.689, -6.136], [-0.027, 11.566, -6.141], [0.0, 1.927, -4.769], [0.0, 5.781, -4.769], [-3.854, 5.781, -4.769], [-3.854, 9.634, -4.769], [3.854, 5.781, -4.769], [3.854, 9.634, -4.769], [0.0, 9.634, -4.769], [0.0, 13.488, -4.769], [1.927, 13.488, -3.406], [1.927, 1.927, -3.406], [-1.927, 1.927, -3.406], [-1.927, 5.781, -3.406], [-1.927, 9.634, -3.406], [5.781, 5.781, -3.406], [1.927, 5.781, -3.406], [1.927, 9.634, -3.406], [-5.781, 7.708, -2.044], [1.927, 3.854, -2.044], [-1.927, 3.854, -2.044], [-1.927, 7.708, -2.044], [-1.927, 11.561, -2.044], [5.781, 7.708, -2.044], [1.927, 7.708, -2.044], [1.927, 11.561, -2.044], [-3.854, 3.854, -0.681], [-3.854, 7.708, -0.681], [7.708, 7.708, -0.681], [0.0, 3.854, -0.681], [0.0, 7.708, -0.681], [0.0, 11.561, -0.681], [-3.854, 11.561, -0.681], [3.854, 7.708, -0.681], [-3.854, 5.781, 0.681], [-3.854, 9.634, 0.681], [0.0, 1.927, 0.681], [0.0, 5.781, 0.681], [0.0, 9.634, 0.681], [0.0, 13.488, 0.681], [3.854, 5.781, 0.681], [3.854, 9.634, 0.681], [-1.927, 1.927, 2.044], [-1.927, 5.781, 2.044], [-5.781, 5.781, 2.044], [-5.781, 9.634, 2.044], [1.927, 5.781, 2.044], [1.927, 9.634, 2.044], [-1.927, 9.634, 2.044], [-1.927, 13.488, 2.044], [-1.927, 3.854, 3.406], [-1.927, 7.708, 3.406], [-5.781, 7.708, 3.406], [1.927, 3.854, 3.406], [1.927, 7.708, 3.406], [1.927, 11.561, 3.406], [-1.927, 11.561, 3.406], [5.781, 7.708, 3.406], [7.708, 7.708, 4.769], [0.0, 3.854, 4.769], [3.854, 11.561, 4.769], [-3.854, 7.708, 4.769], [-3.854, 11.561, 4.769], [3.854, 7.708, 4.769], [0.0, 7.708, 4.769], [0.0, 11.561, 4.769], [0.0, 1.934, 6.132], [-0.019, 5.779, 6.122], [-3.854, 5.762, 6.132], [-3.84, 9.636, 6.121], [3.853, 5.773, 6.132], [3.882, 9.635, 6.131], [-0.0, 9.652, 6.133], [-0.023, 13.488, 6.13], [1.91, 5.768, 7.47], [1.941, 1.938, 7.474], [1.946, 9.666, 7.472], [1.911, 13.458, 7.475], [-1.931, 5.745, 7.513], [-1.929, 9.672, 7.51], [5.798, 9.605, 7.537], [5.768, 5.808, 7.533], [1.968, 7.72, 8.77], [-5.823, 7.694, 8.776], [-1.939, 7.708, 8.826], [1.933, 3.855, 8.876], [-1.892, 3.823, 8.903], [-1.95, 11.593, 8.9], [1.929, 11.561, 8.902], [5.778, 7.705, 8.944], [0.049, 7.657, 10.089], [-3.92, 7.793, 10.119], [3.819, 4.253, 10.306], [-3.845, 3.981, 10.279], [0.055, 3.468, 10.312], [-0.0, 11.378, 10.279], [3.802, 7.934, 10.264], [0.044, 15.192, 10.262], [0.836, 5.679, 11.496], [-4.646, 9.776, 11.534], [-3.393, 6.116, 11.8], [-0.409, 9.27, 11.838], [0.585, 13.32, 11.884], [3.294, 9.787, 11.911], [3.61, 6.172, 12.055], [0.282, 1.528, 12.057], [-1.923, 11.582, 12.188], [-1.889, 3.796, 12.187], [1.636, 7.962, 13.284], [-5.439, 7.431, 13.233], [-2.859, 8.829, 13.406], [-0.971, 6.6, 13.356], [5.503, 9.04, 13.456], [6.106, 6.333, 13.459], [0.71, 11.033, 13.555], [3.194, 12.096, 13.554], [0.52, 3.833, 13.55], [3.426, 3.898, 13.608], [-1.703, 11.018, 14.828], [-2.101, 4.403, 14.795], [0.077, 0.48, 14.738], [3.845, 7.184, 14.758], [2.066, 1.942, 14.729], [1.872, 5.733, 14.768], [2.952, 9.68, 14.858], [-0.585, 8.94, 14.832], [0.962, 13.448, 14.855], [-3.213, 6.483, 14.841], [0.668, 10.857, 16.265], [-5.428, 7.568, 16.254], [5.272, 9.383, 16.139], [3.787, 4.628, 16.209], [-0.827, 6.342, 16.125], [1.64, 7.846, 16.25], [-4.476, 4.566, 16.265], [6.336, 6.017, 16.141], [-2.963, 9.091, 16.183], [0.149, 3.049, 16.127], [-1.772, 11.297, 17.642], [-0.217, 0.521, 17.503], [2.94, 9.859, 17.673], [1.385, 5.243, 17.492], [-3.227, 6.702, 17.705], [-0.56, 8.726, 17.678], [0.953, 13.266, 17.659], [4.123, 7.184, 17.513], [2.526, 2.451, 17.558], [-2.01, 4.127, 17.542], [0.821, 10.919, 19.048], [-5.303, 7.864, 19.045], [5.476, 9.428, 18.919], [3.921, 4.832, 18.937], [-0.672, 6.349, 18.917], [-3.071, 9.084, 18.992], [6.128, 6.002, 18.927], [1.52, 7.532, 19.042], [-0.014, 2.882, 18.823], [-4.674, 4.474, 19.033]]}}], "notes_on_the_results": {"notes": ["in cell 1 the two interfaces together are rich in the semiconductor's anions, as the search could choose among a face's endings and add atoms; a real contact with fewer to draw on could have another barrier", "the search could add or remove atoms at the chemical potentials given, as if from a reservoir, and the interface energy includes what that gained; had the two crystals been their only source, with pure elements left over, the same cells would give 0.89 J/m², or less if those elements reacted in turn"]}, "run_times": ["structure search with the learned potential PET-MAD, 2 runs (219 to 244 atoms): 885 to 1,367 s each on 16 vCPUs (AMD EPYC, Intel Xeon).", "r²SCAN relaxation in our DFT code, 2 runs (219 to 244 atoms): 412 to 1,223 s each on 60 vCPUs (AMD EPYC).", "r²SCAN single point in our DFT code (244 atoms): 1,432 s on 60 vCPUs (AMD EPYC).", "r²SCAN single point in our DFT code (219 atoms): 545 s on 60 vCPUs (AMD EPYC)."]}